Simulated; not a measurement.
{"formula": "PuNiIr", "space_group": "Imma", "property": "electric field gradients and quadrupole couplings", "method": {"name": "r²SCAN", "program": "our DFT code", "known_error": "These runs use our DFT code's usual PAW data, as the ground state did."}, "notes": ["The gradients are for atoms at rest. Vzz is the tensor's principal value of largest size. A coupling is the size of eQVzz/h, for the isotope's tabulated quadrupole moment Q (Stone, IAEA, INDC(NDS)-0833, 2021).", "Spin–orbit coupling is left out, which can move the gradients at and beside Pu and Ir. In our tests it moved some heavy elements' by next to nothing, and Bi's in Bi₂Se₃ by over half.", "The gradients are those of the magnetic state, whose order, uneven filling of the orbitals or slight distortion can give a site a gradient or an asymmetry that the structure's symmetry forbids. Where it makes a site's atoms differ, the largest is given. An NQR line leaves out the hyperfine field of that order, which would split it.", "The remaining notes are on the crystal's structure and ground state.", "A partly filled 5f shell has several states in r²SCAN, and a calculation can end in one that is up to 0.1 eV per atom above the lowest, with another gap and another ranking of the magnetic orders. In our tests, r²SCAN's volumes for metals with moments on plutonium ran from 6% too small to 10% too large.", "The ground state's moments on plutonium are the spins alone, without the orbital moments that spin–orbit coupling brings. The real moments on plutonium, and their order, may be quite different, and in many such metals they vanish.", "DFT can miss strong correlation in the 5f bands of plutonium, so the real states at the Fermi level may be quite different.", "r²SCAN can give a metal moments that are too large, or that the real one lacks, and can choose the wrong order."], "caution": "Some of these results are doubtful; see the notes after them.", "values": {"sites": {"Pu": {"Vzz_1e21_V_per_m2": null}, "Ni": {"Vzz_1e21_V_per_m2": -2.47, "asymmetry": 0.74, "isotope": "61Ni", "quadrupole_coupling_size_MHz": 9.67, "highest_NQR_line_MHz": 5.26}, "Ir": {"Vzz_1e21_V_per_m2": -25.2, "asymmetry": 0.33, "Vzz_axis": "at 38° to its shortest bond (to Ni)", "isotope": "191Ir", "quadrupole_coupling_size_MHz": 498, "highest_NQR_line_MHz": 254}}}, "structure": {"cell": {"a": 5.099, "b": 5.365, "c": 7.268}, "sites": [["Pu", "4e", 0, 0.25, 0.623], ["Ni", "4c", 0.25, 0.25, 0.25], ["Ir", "4a", 0, 0, 0]], "relaxed_in": "r²SCAN", "starting_structure": "a calculated one from the Alexandria database"}, "ground_state": {"method": "r²SCAN", "program": "our DFT code", "energy_above_hull_meV_per_atom": 0, "magnetic_order": "ferrimagnetic"}, "notes_on_the_results": {"notes": ["In 10²¹ V/m², Vzz comes out as −8.17 (asymmetry 0.22) at Pu. That isn't given as a value, since the f shell may be partly filled, and this calculation can't be relied on for which of its orbitals are filled.", "By Löwdin's projections in our DFT code, Ir's d orbitals hold 7.95 electrons, and dxy + dx²−y² − (dxz + dyz)/2 − dz² is +0.15, with z along the axis of Vzz. These counts move charge from anions to cations, so they compare only between sites with like neighbours, and to about 0.03 electron. A positive imbalance makes Vzz more positive, but uneven p orbitals, which aren't counted, often outweigh it.", "The gradient at Ir is less sure than the known error says.", "The gradient at Ni is less sure than the known error says. In our repeats of gradients over 0.3 × 10²¹ V/m² that passed our other checks, our DFT code's and VASP's sizes differed by over a quarter at 17 of 48 sites of Ni, against 4% of the sites of most other elements.", "At Ni, a coarser mesh of k-points may change the gradient by up to a quarter, or by 0.04 × 10²¹ V/m² where it is small."]}, "run_times": {"this_property": ["Our DFT code, r²SCAN single point with electric field gradients, 3 runs (6 atoms, 16×16×16 k-mesh, spin-polarised): 61 s to 3.1 min each on 16 vCPUs (Intel Xeon), summing to 6.7 min.", "Our DFT code, r²SCAN search for the lowest filling of the orbitals with electric field gradients (6 atoms, 16×16×16 k-mesh, spin-polarised): 5.0 min on 16 vCPUs (Intel Xeon).", "Our DFT code, r²SCAN single point with electric field gradients on a coarser k-mesh as a check, 3 runs (6 atoms, 2,000 k-points, spin-polarised): 46 to 52 s each on 16 vCPUs (Intel Xeon), summing to 2.5 min.", "Our DFT code, r²SCAN search for the lowest filling of the orbitals with electric field gradients on a coarser k-mesh as a check (6 atoms, 2,000 k-points, spin-polarised): 3.7 min on 16 vCPUs (Intel Xeon).", "Our DFT code, r²SCAN single point (6 atoms, 10×10×10 k-mesh, spin-polarised): 27 s on 16 vCPUs (AMD EPYC).", "Together these used 4.9 vCPU-hours."]}}